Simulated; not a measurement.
{"formula": "LuWO4Cl", "space_group": "P-1", "property": "large polarons", "method": {"name": "r²SCAN, by Fröhlich's model and Feynman's solution of it, from the band masses, the Born charges and the vibrations at Γ", "program": "dft", "known_error": "In our tests on six simple semiconductors and halides, the electrons' coupling lay within 20% of the value that follows from measurements in five (listed by Devreese, arXiv:cond-mat/0004497) and was half of it in CuCl (whose measured phonon we took from memory), and holes, edges of d or f bands and compounds of Pb, Bi or Po weren't tested."}, "notes": ["Spin–orbit coupling is left out. Where an edge is made of the levels of W, other than s levels, it can change that carrier's mass severalfold, and the other values change with the mass.", "Masses are in electron masses, at the polar phonons' energy from each band edge, and α is the Fröhlich coupling. The model leaves out short-range forces, which can trap a carrier whatever its α.", "Here k is in the reciprocal vectors of the cell that is given.", "The remaining notes are on the crystal's structure and ground state.", "In a wide-gap oxide of Ti, V, Nb, Ta, Mo or W, the gap in r²SCAN is typically 0 to 15% below the measured edge of absorption, by our tests."], "structure": {"cell": {"a": 5.891, "b": 6.51, "c": 6.862, "alpha": 73.56, "beta": 76.96, "gamma": 70.64}, "sites": [["Lu", "2i", 0.2422, 0.2008, 0.3679], ["W", "2i", 0.3814, 0.3561, 0.7644], ["O", "2i", 0.0909, 0.5218, 0.701], ["O", "2i", 0.3594, 0.252, 0.0319], ["O", "2i", 0.4182, 0.4749, 0.3116], ["O", "2i", 0.4746, 0.1294, 0.6313], ["Cl", "2i", -0.0015, 0.0329, 0.7293]], "relaxed_in": "r²SCAN", "starting_structure": "a calculated one from the Materials Project"}, "values": {"electron_frohlich_coupling": 4.0, "electron_polaron_binding_meV": 199, "electron_polaron_mass_m_e": 4.5, "hole_frohlich_coupling": 5.35, "hole_polaron_binding_meV": 271, "hole_polaron_mass_m_e": null, "mean_longitudinal_polar_phonon_meV": 47}, "ground_state": {"method": "r²SCAN", "program": "dft", "energy_above_hull_meV_per_atom": 0, "magnetic_order": "none"}, "notes_on_the_results": {"notes": ["ε∞ is 3.46 and ε₀ is 8.41, and 1/ε∞ − 1/ε₀, as a mean over directions, is 0.170. The longitudinal polar modes that screen most lie between 22 and 121 meV. One mean stands for them only roughly.", "Electrons, at the zone-boundary point k = (0, 0, 0.5): the conductivity mass is 1.7, and α uses ⟨√m⟩² = 1.7. Summed over the polar modes, α is 4.00, and with a mean phonon of 47 meV the length √(ħ/2mω) is 6.9 Å. The polaron is bound by 199 meV, and its mass is 4.5.", "Holes, at the zone-boundary point k = (0, 0.5, 0): the conductivity mass is 1.9, and α uses ⟨√m⟩² = 2.9. Summed over the polar modes, α is 5.35, and with a mean phonon of 47 meV the length √(ħ/2mω) is 5.3 Å. The polaron is bound by 271 meV, and its mass is 19. With the band's anisotropy, the coupling adds to the polaron's mass, to first order, as α = 8.32 would in a round band. By direction and band, the masses run from about 0.70 to 19 or more, so one mass stands for them only roughly. The polaron's mass counts as no value, since at so strong a coupling it rises steeply with any error in α, and the carrier may trap itself. Another valley at a point near k = (0.5, 0, 0), 0.05 eV further from the gap, is left out.", "Each band within 0.12 eV of an edge is calculated out to 0.4 Å⁻¹ from it, and interpolated smoothly between the calculated directions. The conductivity mass is from the carriers' mean squared speed in those bands, by Boltzmann's weights. Their kT is set to two fifths of the phonons' energy, so that a parabolic band's current would be carried at that energy.", "For the coupling and the range of masses, a band is taken as a parabola in each direction, which understates α and the polaron's mass where it flattens further out. Where it doesn't reach the phonons' energy, the parabola is fitted where it comes nearest to that, and is rough. In the coupling, a split-off band counts by its Boltzmann factor at 300 K, or is left out if it's over 0.04 eV away and flat in some direction. A polaron's mass is the conductivity mass times the factor that Feynman's whole solution gives for the ellipsoid that best fits its band."]}, "run_times": {"this_property": ["r²SCAN DFPT Γ-point phonons, permittivity and Born charges with their ground state (14 atoms, 48 k-points, further k-points of its own for the field's response): 36 s on 16 vCPUs (AMD EPYC).", "r²SCAN single point with band energies, 2 runs (14 atoms, 48 k-points, bands at 189 k-points): 10 to 13 s each on 16 vCPUs (AMD EPYC).", "r²SCAN single point with band energies, 3 runs (14 atoms, 48 k-points, bands at 22 k-points): 17 to 18 s each on 4 vCPUs (AMD EPYC), summing to 53 s.", "r²SCAN single point with band energies (14 atoms, 48 k-points, bands at 15 k-points): 21 s on 4 vCPUs (Intel Xeon).", "Together these used 21 vCPU-minutes."]}}